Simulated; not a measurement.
{"formula": "CaCr0.5Al1.5O4", "space_group": "Pnma", "property": "random alloy", "of": {"alloy": "Ca(Cr1-xAlx)2O4", "x": 0.75}, "method": {"name": "r²SCAN+U (U = 1 eV on Cr) on a special quasirandom cell of 56 atoms, at 0 K and without the entropy of mixing; the gap is HSE06's without spin–orbit coupling, from that cell's highest filled level to its lowest empty one", "program": "The DFT code, and icet 4.0 for the arrangement", "known_error": "In our tests on 44 magnetic insulators of 3d metals, HSE06 missed the measured gap, mostly an edge of absorption, by 0.7 eV on average, and was usually too wide."}, "notes": ["The gap is that of one small arrangement, whose outermost levels may lie on a few atoms, so it can differ in a larger cell.", "r²SCAN+U can choose the wrong magnetic order for an end member, or give one to a crystal that really has none.", "The cell holds only 4 Cr atoms, so it is a rough stand-in for a random alloy.", "The distances are means over each shared site's 6 nearest atoms.", "Cr is spread evenly over 2 kinds of site, though real atoms may prefer one.", "The formation energy is relative to fcc Ca, fcc Al, Cr's fitted energy and O₂'s fitted energy."], "structure": {"cell": {"a": 8.947, "b": 2.9, "c": 10.386}, "sites": [["Ca", "4c", 0.2419, 0.25, 0.1567], [{"Cr": 0.25, "Al": 0.75}, "4c", 0.0617, 0.25, 0.3885], [{"Cr": 0.25, "Al": 0.75}, "4c", 0.0818, 0.25, 0.8976], ["O", "4c", 0.0783, 0.25, 0.5721], ["O", "4c", 0.2966, 0.25, 0.8451], ["O", "4c", 0.3851, 0.25, 0.5209], ["O", "4c", 0.4738, 0.25, 0.2847]], "relaxed_in": "r²SCAN+U", "starting_structure": "one between the relaxed CaCr2O4 and CaAl2O4, both begun in the structure of CaCr2O4, which is a measured one from the Crystallography Open Database"}, "values": {"band_gap_eV": 5.23, "mixing_energy_meV_per_atom": 3.1, "interaction_parameter_eV_per_shared_site": 0.059, "formation_energy_eV_per_atom": -3.209, "net_spin_moment_μB_per_atom": 0.0, "mean_sizes_of_spin_moments_in_atomic_spheres_μB": {"Cr": 2.41}, "density_g_per_cm3": 4.2, "volume_Å3_per_atom": 9.62, "volume_above_vegards_law_percent": 0.1, "mean_nearest_neighbour_distances_Å": {"Cr–O": 2.0, "Al–O": 1.94}}, "ground_state": {"method": "r²SCAN+U", "program": "dft", "energy_above_hull_meV_per_atom": 27}, "notes_on_the_results": {"notes": ["Among measured and predicted phases the hull is of CaAl2O4 (P2_1/m) and CaCr2O4 (Pnma), and lies 24 meV per atom below the end members in this structure, from which the mixing energy is taken.", "The cell's spins were started in the antiferromagnetic order that was found for CaCr2O4. No other start was tried, so a lower state may exist, and a real alloy's spins may be disordered. The mixing energy is taken from each end member's own lowest state, which for CaAl2O4 has no moments.", "The search for the arrangement kept half of the Al atoms on the sites of each direction of spin, as a random alloy has them on average. The cell is partly ordered, since its pairs' correlations miss a random alloy's by up to 0.75, so its mixing energy may differ from a random alloy's.", "The structure is the supercell's average, in CaCr2O4's symmetry, and the atoms lie up to 0.08 Å from its sites. A learned potential took the relaxation's first steps, and DFT finished it."]}, "run_times": {"this_property": ["The learned potential PET-OMat, first guess at the structure, which DFT may not use (28 atoms): 10 s on 4 vCPUs (AMD EPYC).", "r²SCAN+U single point, 15 runs (28 atoms): from 24 s to 95 s (both of those: 40 k-points, spin-polarised, light settings) on 4 vCPUs (AMD EPYC), summing to 11 min.", "r²SCAN+U single point, 47 runs (spin-polarised): from 10 s (28 atoms, 40 k-points, light settings) to 2.3 min (56 atoms, 84 k-points) on 16 vCPUs, summing to 17 min.", "r²SCAN+U relaxation, 4 runs (spin-polarised, 5 steps): from 16 s (28 atoms, 40 k-points) to 2.4 min (56 atoms, 18 k-points) on 16 vCPUs, summing to 5.3 min.", "r²SCAN+U single point with band energies, 5 runs (56 atoms, spin-polarised): from 37 s (80 k-points, bands at 9 k-points) to 4.3 min (84 k-points, bands at 54 k-points) on 16 vCPUs, summing to 11 min.", "The learned potential PET-MAD, first guess at the structure, which DFT may not use (28 atoms): 21 s on 4 vCPUs (AMD EPYC).", "r²SCAN single point (28 atoms, 40 k-points, spin-polarised): 21 s on 4 vCPUs (AMD EPYC).", "r²SCAN single point (28 atoms, 162 k-points): 9 s on 16 vCPUs (AMD EPYC).", "r²SCAN relaxation (28 atoms, 40 k-points, 4 steps): 7 s on 16 vCPUs (AMD EPYC).", "r²SCAN single point with band energies, 2 runs (28 atoms, 162 k-points): 7 s (bands at 4 k-points) and 18 s (bands at 78 k-points) on 16 vCPUs (AMD EPYC).", "The learned potential PET-OMat, relaxations of the shaken end members, with the choice of their supercell (56 atoms): 53 s on 4 vCPUs (AMD EPYC).", "icet and the learned potential PET-OMat, search for a special quasirandom structure, and its relaxation to start DFT from, 2 runs (56 atoms): 61 to 62 s each on 4 vCPUs (AMD EPYC).", "HSE06 single point with band energies (56 atoms, 12 k-points, bands at 5 k-points, spin-polarised): 2.8 min on 32 vCPUs (Intel Xeon).", "Together these used 12 vCPU-hours.", "Its runs, timed or not, include those on its pure end members."]}}